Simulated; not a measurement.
{"material": "WSi₂ on Ga₂AsSb(110)", "family": "semiconductors under one contact", "design": {"semiconductor": "Ga2AsSb", "face": "(110)", "contact": "WSi2"}, "name": "WSi₂ on Ga₂AsSb(110)", "semiconductor": "Ga2AsSb", "semiconductor_face": "(110)", "contact": "WSi2", "contact_structure": "MoSi₂ type", "contact_space_group": "I4/mmm", "spin": "none, so any magnetic order is left out", "terminating_element": null, "segregated_element": null, "method": "Periodic cells of alternating semiconductor and contact, each with two interfaces and its own orientation of the contact, which takes the strain. The learned potential PET-MAD chose each cell's endings and arrangement. Our DFT code then relaxed all but the semiconductor's middle in r²SCAN (PAW, 480 eV). A barrier joins r²SCAN's Fermi level to the bulk's HSE06 band edges through the electrostatic potential in that middle, with spin–orbit coupling in the valence edge. It and the interface energy are means of the cell's two interfaces. The interface energy is against the bulk semiconductor and the strained contact, whose strain energy is the learned potential's, at the chemical potentials given, which are in the middle of any range that is left free, and against the pure element for any added atoms. That with no reservoir has each cell at the potentials that favour it least, of those that the two crystals allow with the difference between the two mixed elements held as given. A relaxation has settled once its forces are under 0.12 eV/Å and the next step promises under 0.03 eV, or once they are under 0.35 eV/Å and two steps have gained under 0.03 eV.", "check_against_measurements": {"summary": "The calculated electron barriers were compared with 84 published values, for cleanly laid metals and a few silicides on 16 semiconductors, and their difference between two semiconductors under one contact was 0.42 eV off (root mean square), or 0.38 eV without two partly finished cases. Diamond, SiC, GaN and ZnO were then set aside, as their barriers had been 0.6 to 1.2 eV off in separate checks of changing the contact, and on the other eleven it was 0.30 eV off, against 0.58 eV for predicting none, with barriers that were 0.16 eV too low on average, and nearly 0.4 eV on ZnS, ZnTe and CdTe. The difference between two contacts on one III–V crystal was worse than predicting none, and so was that between two nitrides or other such compounds on Si or Ge. On Ge, counting a later comparison, six of the seven contacts that were calculated under 0.35 eV measure 0.49 to 0.60. The ordered alloys, InAs, GaSb, AlSb, AlP, BP, BAs, BeTe, CdSe, the polar faces of CdS, compound contacts on any of these but Si and Ge, hole barriers, interface energies and the effect of changing the face are unchecked.", "properties": {"electron barrier": {"bar": "missed, with an error in a change of 0.42 eV, against a bar of 0.40 and 1.50 for predicting no change, once two partly finished cases are counted", "least_change_taken_as_resolved": "0.45 eV"}}, "failed": {"a barrier's change between two contacts on one III–V crystal": "an error in a change of 0.22 eV, against a bar of 0.40 and 0.17 for predicting no change", "a barrier's change between two nitrides or other such compounds on Si or Ge": "an error in a change of 0.36 eV, against a bar of 0.40 and 0.26 for predicting no change"}}, "notes": ["arsenic's chemical potential is against its layers as r²SCAN relaxed them, which lie much further apart than in grey arsenic", "every interface is clean and at 0 K; the search lets the outer 3 to 4 Å of each crystal mix, which for a reactive metal can take up most or all of the contact, as that may be only 11 Å thick", "the search is short and can miss the lowest arrangement, and the barriers have no image lowering or band bending", "the k-mesh is shifted to leave out the zone's centre, so states at a band's very edge aren't sampled; a negative barrier means that the Fermi level lies in the band, and its size is rough", "VASP supplied the band edges' small steps from the k-mesh to the true extrema, and the spin–orbit shift", "the two mixed elements' chemical potentials differ as the energies of formation of GaAs and GaSb do, or as nearly as the contact allows", "Ga₂AsSb is an ordered crystal, which stands for the alloy with equal parts", "a parent compound's calculated gap is 0.2 to 0.4 eV too narrow, so this crystal's is probably narrower than the real alloy's"], "caution": "Some of these results are doubtful; see the notes after them.", "electron_barrier_eV": 0.07, "hole_barrier_eV": 0.35, "hse06_band_gap_eV": 0.41, "interface_energy_J_per_m2": 1.76, "interface_energy_with_no_reservoir_J_per_m2": 1.9, "values_are": "means over the cells", "cells_without_a_result": 0, "barrier_standard_error_eV": 0.11, "barrier_standard_error_is": "from the difference between a cell's two interfaces", "chemical_potentials_against_the_elements_eV": {"Ga": -0.2, "As": -0.63, "Sb": -0.2, "W": -0.47, "Si": -0.23}, "cells": [{"contact_face": "(101)", "contact_strains_percent": [5.1, -1.0], "area_angstrom2": 98.6, "formula": "As22Ga49Sb24Si68W35", "electron_barrier_eV": 0.03, "hole_barrier_eV": 0.38, "interface_energy_J_per_m2": 1.65, "rough_electron_barriers_at_the_semiconductors_upper_and_lower_faces_from_the_field_in_its_middle_eV": [0.24, -0.17], "k_mesh": [4, 2, 1], "largest_force_eV_per_angstrom": 0.072, "relaxation_settled": true, "thickest_mixed_layer_angstrom": 0.0, "contact_atoms": 103, "contact_atoms_over_3.6_angstrom_from_the_semiconductors": 69, "structure_from_the_learned_potential": {"lattice_angstrom": [[-8.351, 0.0, 0.0], [-4.176, -11.811, 0.0], [-4.931, -4.675, 39.348]], "species": ["Si", "Si", "Si", "Si", "Si", "Si", "Si", "Si", "Si", "Si", "Si", "Si", "Si", "Si", "W", "W", "W", "W", "W", "W", "W", "Si", "Si", "Si", "Si", "Si", "Sb", "Sb", "Ga", "Ga", "Ga", "Ga", "Sb", "Sb", "Ga", "Ga", "As", "As", "As", "As", "Ga", "Ga", "Ga", "Ga", "Ga", "Ga", "Sb", "Sb", "Sb", "Sb", "As", "Ga", "As", "Ga", "As", "Ga", "As", "Ga", "Ga", "Sb", "Ga", "Sb", "Ga", "Sb", "Ga", "Sb", "As", "Ga", "As", "Ga", "As", "Ga", "As", "Ga", "Ga", "Sb", "Ga", "Sb", "Ga", "Sb", "Ga", "Sb", "As", "Ga", "As", "Ga", "As", "Ga", "As", "Ga", "Ga", "Sb", "Ga", "Sb", "Ga", "Sb", "Ga", "Sb", "As", "As", "As", "As", "Ga", "Ga", "Ga", "Ga", "Ga", "Ga", "Ga", "Ga", "Sb", "Sb", "Sb", "Sb", "Ga", "As", "As", "Ga", "Ga", "Ga", "Ga", "Si", "Si", "Si", "Si", "Si", "Si", "Si", "W", "W", "W", "W", "W", "W", "W", "Si", "Si", "Si", "Si", "Si", "Si", "Si", "Si", "Si", "Si", "Si", "Si", "Si", "Si", "W", "W", "W", "W", "W", "W", "W", "Si", "Si", "Si", "Si", "Si", "Si", "Si", "Si", "Si", "Si", "Si", "Si", "Si", "Si", "W", "W", "W", "W", "W", "W", "W", "Si", "Si", "Si", "Si", "Si", "Si", "Si", "Si", "Si", "Si", "Si", "Si", "Si", "Si", "W", "W", "W", "W", "W", "W", "W"], "cartesian_positions_angstrom": [[-7.051, -6.918, -15.82], [-2.907, -5.218, -15.82], [-11.26, -8.618, -15.815], [-2.901, -1.862, -15.812], [-7.083, -0.145, -15.806], [-7.086, -3.539, -15.801], [-7.068, -10.289, -15.768], [-9.437, -6.926, -14.929], [-5.272, -1.923, -14.865], [-1.119, -0.121, -14.841], [-5.27, -5.227, -14.834], [-9.452, -3.546, -14.827], [-9.438, -10.25, -14.827], [-5.26, -8.611, -14.802], [-3.458, -6.927, -13.944], [-7.673, -5.255, -13.941], [-7.728, -1.8, -13.927], [-7.664, -8.549, -13.928], [-3.521, -0.205, -13.914], [-3.5, -3.552, -13.914], [-11.803, -10.277, -13.89], [-5.939, -0.255, -13.184], [-1.825, -1.851, -13.09], [-10.048, -5.297, -13.06], [-5.917, -6.879, -13.017], [-10.085, -8.534, -12.998], [-6.161, -3.504, -12.376], [-6.248, -10.181, -12.135], [-8.206, -6.88, -11.844], [-8.407, -0.417, -11.727], [-3.917, -6.602, -11.411], [-4.174, -0.058, -11.333], [-2.906, -4.155, -11.201], [-10.597, -10.319, -11.126], [-6.257, -2.84, -9.672], [-6.356, -8.971, -9.58], [-8.321, -1.409, -9.402], [-8.32, -7.4, -9.412], [-4.194, -1.412, -9.299], [-4.29, -7.532, -9.233], [-2.044, -2.677, -9.258], [-10.454, -8.619, -9.143], [-8.295, -5.972, -7.316], [-8.356, -0.108, -7.292], [-4.214, -5.975, -7.28], [-4.176, -0.079, -7.234], [-6.251, -4.347, -7.445], [-6.27, -10.357, -7.343], [-2.078, -4.442, -7.316], [-10.438, -10.365, -7.229], [-8.351, -7.381, -5.22], [-10.439, -8.755, -5.22], [-4.176, -7.381, -5.22], [-6.264, -8.755, -5.22], [-4.176, -1.476, -5.22], [-6.264, -2.85, -5.22], [-8.351, -1.476, -5.22], [-2.088, -2.85, -5.22], [-8.351, -6.008, -3.132], [-10.439, -10.334, -3.132], [-4.176, -6.008, -3.132], [-6.264, -10.334, -3.132], [-4.176, -0.103, -3.132], [-6.264, -4.429, -3.132], [-8.351, -0.103, -3.132], [-2.088, -4.429, -3.132], [-8.351, -7.381, -1.044], [-10.439, -8.755, -1.044], [-4.176, -7.381, -1.044], [-6.264, -8.755, -1.044], [-4.176, -1.476, -1.044], [-6.264, -2.85, -1.044], [-8.351, -1.476, -1.044], [-2.088, -2.85, -1.044], [-8.351, -6.008, 1.044], [-10.439, -10.334, 1.044], [-4.176, -6.008, 1.044], [-6.264, -10.334, 1.044], [-4.176, -0.103, 1.044], [-6.264, -4.429, 1.044], [-8.351, -0.103, 1.044], [-2.088, -4.429, 1.044], [-8.351, -7.381, 3.132], [-10.439, -8.755, 3.132], [-4.176, -7.381, 3.132], [-6.264, -8.755, 3.132], [-4.176, -1.476, 3.132], [-6.264, -2.85, 3.132], [-8.351, -1.476, 3.132], [-2.088, -2.85, 3.132], [-8.351, -6.008, 5.22], [-10.439, -10.334, 5.22], [-4.176, -6.008, 5.22], [-6.264, -10.334, 5.22], [-4.176, -0.103, 5.22], [-6.264, -4.429, 5.22], [-8.351, -0.103, 5.22], [-2.088, -4.429, 5.22], [-8.354, -1.524, 7.234], [-4.165, -7.448, 7.236], [-4.15, -1.469, 7.254], [-8.353, -7.388, 7.312], [-6.224, -2.809, 7.273], [-6.26, -8.773, 7.354], [-10.436, -8.804, 7.377], [-2.097, -2.897, 7.367], [-4.173, -6.037, 9.208], [-8.386, -5.801, 9.228], [-4.206, -0.06, 9.281], [-8.415, -0.368, 9.388], [-6.219, -4.337, 9.351], [-6.234, -10.281, 9.563], [-2.159, -4.358, 9.568], [-10.553, -10.29, 9.617], [-8.505, -9.415, 11.285], [-3.969, -1.461, 11.307], [-8.132, -6.987, 11.317], [-4.468, -3.834, 11.328], [-4.146, -6.967, 11.506], [-8.284, -1.598, 11.574], [-4.321, -9.983, 11.624], [-2.264, -4.806, 12.824], [-2.256, -1.438, 12.845], [-6.449, -6.576, 12.851], [-6.511, 0.215, 12.924], [-6.561, -3.11, 12.938], [-10.656, -8.204, 12.926], [-6.572, -9.927, 13.018], [-4.777, -4.86, 13.709], [-4.792, -8.247, 13.766], [-0.614, 0.236, 13.776], [-8.991, -6.533, 13.777], [-8.965, -3.115, 13.784], [-4.832, -1.455, 13.794], [-8.999, -9.919, 13.822], [-3.022, -3.141, 14.666], [-7.204, -4.856, 14.661], [-3.009, -6.513, 14.705], [-3.041, 0.186, 14.729], [-7.207, -8.193, 14.729], [-11.371, -9.908, 14.739], [-7.19, -1.45, 14.756], [-5.398, -3.176, 15.666], [-9.577, -4.827, 15.667], [-5.383, -6.538, 15.671], [-1.217, -1.475, 15.683], [-9.583, -8.218, 15.688], [-5.41, -9.91, 15.703], [-5.406, 0.216, 15.704], [-7.804, -9.908, 16.703], [-7.813, 0.213, 16.703], [-3.624, -1.476, 16.678], [-7.8, -3.167, 16.687], [-3.63, -4.843, 16.67], [-7.797, -6.529, 16.668], [-3.632, -8.219, 16.69], [-10.204, -9.904, 17.667], [-1.856, 0.213, 17.658], [-6.026, -1.478, 17.661], [-1.851, -3.158, 17.646], [-6.028, -4.847, 17.643], [-10.202, -6.527, 17.651], [-6.029, -8.216, 17.654], [-4.219, -9.903, 18.632], [-4.216, 0.215, 18.627], [-8.392, -1.476, 18.627], [-4.214, -3.162, 18.621], [-8.392, -4.843, 18.622], [-4.216, -6.524, 18.622], [-8.392, -8.214, 18.623], [-6.619, -9.904, 19.606], [-6.619, 0.214, 19.605], [-2.444, -1.475, 19.602], [-6.617, -3.162, 19.606], [-2.444, -4.843, 19.598], [-6.622, -6.528, 19.598], [-10.796, -8.214, 19.605], [-9.02, -9.904, 20.587], [-0.663, 0.216, 20.588], [-4.843, -1.475, 20.591], [-9.015, -3.163, 20.594], [-4.845, -4.841, 20.592], [-9.02, -6.528, 20.592], [-4.842, -8.211, 20.591], [-11.383, -9.902, 21.565], [-3.031, 0.216, 21.557], [-7.203, -1.474, 21.571], [-3.029, -3.158, 21.562], [-7.212, -4.838, 21.571], [-3.036, -6.523, 21.568], [-7.208, -8.213, 21.559], [-5.435, -9.903, 22.515], [-5.434, 0.218, 22.517], [-1.254, -1.476, 22.514], [-5.434, -3.157, 22.533], [-9.614, -4.845, 22.526], [-5.441, -6.524, 22.515], [-9.618, -8.217, 22.52]]}, "structure_relaxed_in_r2scan": {"lattice_angstrom": [[-8.351, 0.0, 0.0], [-4.176, -11.811, 0.0], [-4.962, -4.636, 39.39]], "species": ["Si", "Si", "Si", "Si", "Si", "Si", "Si", "Si", "Si", "Si", "Si", "Si", "Si", "Si", "W", "W", "W", "W", "W", "W", "W", "Si", "Si", "Si", "Si", "Si", "Sb", "Sb", "Ga", "Ga", "Ga", "Ga", "Sb", "Sb", "Ga", "Ga", "As", "As", "As", "As", "Ga", "Ga", "Ga", "Ga", "Ga", "Ga", "Sb", "Sb", "Sb", "Sb", "As", "Ga", "As", "Ga", "As", "Ga", "As", "Ga", "Ga", "Sb", "Ga", "Sb", "Ga", "Sb", "Ga", "Sb", "As", "Ga", "As", "Ga", "As", "Ga", "As", "Ga", "Ga", "Sb", "Ga", "Sb", "Ga", "Sb", "Ga", "Sb", "As", "Ga", "As", "Ga", "As", "Ga", "As", "Ga", "Ga", "Sb", "Ga", "Sb", "Ga", "Sb", "Ga", "Sb", "As", "As", "As", "As", "Ga", "Ga", "Ga", "Ga", "Ga", "Ga", "Ga", "Ga", "Sb", "Sb", "Sb", "Sb", "Ga", "As", "As", "Ga", "Ga", "Ga", "Ga", "Si", "Si", "Si", "Si", "Si", "Si", "Si", "W", "W", "W", "W", "W", "W", "W", "Si", "Si", "Si", "Si", "Si", "Si", "Si", "Si", "Si", "Si", "Si", "Si", "Si", "Si", "W", "W", "W", "W", "W", "W", "W", "Si", "Si", "Si", "Si", "Si", "Si", "Si", "Si", "Si", "Si", "Si", "Si", "Si", "Si", "W", "W", "W", "W", "W", "W", "W", "Si", "Si", "Si", "Si", "Si", "Si", "Si", "Si", "Si", "Si", "Si", "Si", "Si", "Si", "W", "W", "W", "W", "W", "W", "W"], "cartesian_positions_angstrom": [[-7.102, -6.9, -15.805], [-2.941, -5.207, -15.791], [-11.3, -8.619, -15.783], [-2.933, -1.866, -15.782], [-7.126, -0.131, -15.765], [-7.107, -3.542, -15.78], [-7.103, -10.266, -15.758], [-9.49, -6.915, -14.914], [-5.293, -1.914, -14.848], [-1.145, -0.111, -14.823], [-5.316, -5.252, -14.815], [-9.494, -3.588, -14.799], [-9.487, -10.241, -14.784], [-5.309, -8.577, -14.781], [-3.5, -6.915, -13.929], [-7.73, -5.265, -13.937], [-7.775, -1.823, -13.89], [-7.738, -8.526, -13.937], [-3.561, -0.174, -13.872], [-3.543, -3.555, -13.893], [-11.884, -10.293, -13.795], [-5.966, -0.278, -13.152], [-1.86, -1.856, -13.124], [-10.083, -5.341, -13.003], [-5.982, -6.88, -12.938], [-10.112, -8.48, -12.982], [-6.136, -3.528, -12.418], [-6.178, -10.121, -12.238], [-8.206, -6.813, -11.805], [-8.311, -0.449, -11.684], [-4.051, -6.559, -11.39], [-4.173, -0.025, -11.319], [-2.9, -4.151, -11.17], [-10.59, -10.309, -11.107], [-6.192, -2.869, -9.719], [-6.314, -9.037, -9.598], [-8.277, -1.421, -9.386], [-8.264, -7.423, -9.422], [-4.165, -1.379, -9.288], [-4.287, -7.537, -9.212], [-2.029, -2.657, -9.271], [-10.43, -8.589, -9.137], [-8.283, -5.979, -7.316], [-8.33, -0.099, -7.281], [-4.227, -5.973, -7.274], [-4.179, -0.074, -7.218], [-6.254, -4.336, -7.45], [-6.258, -10.372, -7.332], [-2.076, -4.442, -7.331], [-10.424, -10.346, -7.234], [-8.351, -7.381, -5.22], [-10.439, -8.755, -5.22], [-4.176, -7.381, -5.22], [-6.264, -8.755, -5.22], [-4.176, -1.476, -5.22], [-6.264, -2.85, -5.22], [-8.351, -1.476, -5.22], [-2.088, -2.85, -5.22], [-8.351, -6.008, -3.132], [-10.439, -10.334, -3.132], [-4.176, -6.008, -3.132], [-6.264, -10.334, -3.132], [-4.176, -0.103, -3.132], [-6.264, -4.429, -3.132], [-8.351, -0.103, -3.132], [-2.088, -4.429, -3.132], [-8.351, -7.381, -1.044], [-10.439, -8.755, -1.044], [-4.176, -7.381, -1.044], [-6.264, -8.755, -1.044], [-4.176, -1.476, -1.044], [-6.264, -2.85, -1.044], [-8.351, -1.476, -1.044], [-2.088, -2.85, -1.044], [-8.351, -6.008, 1.044], [-10.439, -10.334, 1.044], [-4.176, -6.008, 1.044], [-6.264, -10.334, 1.044], [-4.176, -0.103, 1.044], [-6.264, -4.429, 1.044], [-8.351, -0.103, 1.044], [-2.088, -4.429, 1.044], [-8.351, -7.381, 3.132], [-10.439, -8.755, 3.132], [-4.176, -7.381, 3.132], [-6.264, -8.755, 3.132], [-4.176, -1.476, 3.132], [-6.264, -2.85, 3.132], [-8.351, -1.476, 3.132], [-2.088, -2.85, 3.132], [-8.351, -6.008, 5.22], [-10.439, -10.334, 5.22], [-4.176, -6.008, 5.22], [-6.264, -10.334, 5.22], [-4.176, -0.103, 5.22], [-6.264, -4.429, 5.22], [-8.351, -0.103, 5.22], [-2.088, -4.429, 5.22], [-8.294, -1.562, 7.234], [-4.092, -7.46, 7.192], [-4.065, -1.517, 7.204], [-8.276, -7.369, 7.322], [-6.151, -2.825, 7.283], [-6.178, -8.775, 7.359], [-10.347, -8.792, 7.342], [-2.037, -2.94, 7.382], [-4.057, -6.14, 9.226], [-8.319, -5.743, 9.23], [-4.066, -0.071, 9.183], [-8.31, -0.376, 9.384], [-6.082, -4.391, 9.344], [-6.114, -10.35, 9.513], [-2.126, -4.363, 9.608], [-10.382, -10.383, 9.471], [-8.884, -9.231, 11.367], [-3.962, -1.44, 11.283], [-8.148, -6.892, 11.354], [-4.498, -3.804, 11.406], [-4.006, -7.531, 11.255], [-8.39, -1.593, 11.615], [-4.525, -9.943, 11.667], [-2.348, -4.756, 12.926], [-2.336, -1.381, 12.899], [-6.452, -6.513, 12.853], [-6.61, 0.342, 13.033], [-6.624, -3.08, 13.033], [-10.702, -8.082, 12.883], [-6.676, -9.855, 12.98], [-4.838, -4.773, 13.816], [-4.879, -8.185, 13.834], [-0.672, 0.283, 13.838], [-9.038, -6.462, 13.859], [-9.016, -3.063, 13.846], [-4.909, -1.378, 13.794], [-9.054, -9.836, 13.907], [-3.102, -3.073, 14.734], [-7.27, -4.834, 14.716], [-3.091, -6.481, 14.754], [-3.107, 0.266, 14.752], [-7.27, -8.126, 14.76], [-11.446, -9.79, 14.782], [-7.274, -1.393, 14.827], [-5.473, -3.114, 15.719], [-9.658, -4.788, 15.729], [-5.467, -6.479, 15.734], [-1.3, -1.419, 15.744], [-9.65, -8.141, 15.748], [-5.479, -9.852, 15.741], [-5.483, 0.276, 15.745], [-7.877, -9.854, 16.748], [-7.886, 0.269, 16.752], [-3.708, -1.422, 16.718], [-7.879, -3.106, 16.735], [-3.708, -4.785, 16.737], [-7.878, -6.469, 16.745], [-3.702, -8.156, 16.753], [-10.281, -9.847, 17.717], [-1.934, 0.268, 17.712], [-6.106, -1.422, 17.72], [-1.932, -3.109, 17.708], [-6.109, -4.791, 17.704], [-10.282, -6.474, 17.716], [-6.104, -8.156, 17.716], [-4.29, -9.851, 18.682], [-4.29, 0.268, 18.675], [-8.466, -1.424, 18.676], [-4.292, -3.112, 18.674], [-8.464, -4.794, 18.683], [-4.291, -6.47, 18.679], [-8.464, -8.161, 18.677], [-6.687, -9.854, 19.663], [-6.684, 0.263, 19.668], [-2.514, -1.425, 19.661], [-6.686, -3.11, 19.673], [-2.509, -4.79, 19.678], [-6.685, -6.474, 19.678], [-10.861, -8.161, 19.671], [-9.082, -9.856, 20.655], [-0.73, 0.265, 20.652], [-4.909, -1.425, 20.656], [-9.084, -3.115, 20.655], [-4.908, -4.794, 20.67], [-9.082, -6.475, 20.668], [-4.907, -8.161, 20.654], [-11.443, -9.856, 21.62], [-3.097, 0.262, 21.616], [-7.268, -1.425, 21.629], [-3.095, -3.109, 21.629], [-7.272, -4.79, 21.64], [-3.094, -6.48, 21.635], [-7.266, -8.168, 21.623], [-5.497, -9.849, 22.569], [-5.5, 0.26, 22.59], [-1.321, -1.445, 22.582], [-5.494, -3.106, 22.607], [-9.67, -4.789, 22.626], [-5.491, -6.476, 22.612], [-9.674, -8.175, 22.584]]}}, {"contact_face": "(001)", "contact_strains_percent": [6.2, 0.1], "area_angstrom2": 98.6, "formula": "As24Ga48Sb25Si63W36", "electron_barrier_eV": 0.1, "hole_barrier_eV": 0.32, "interface_energy_J_per_m2": 1.87, "rough_electron_barriers_at_the_semiconductors_upper_and_lower_faces_from_the_field_in_its_middle_eV": [0.16, 0.03], "k_mesh": [4, 4, 1], "largest_force_eV_per_angstrom": 0.08, "relaxation_settled": true, "thickest_mixed_layer_angstrom": 0.0, "contact_atoms": 99, "contact_atoms_over_3.6_angstrom_from_the_semiconductors": 68, "structure_from_the_learned_potential": {"lattice_angstrom": [[8.351, 5.905, 0.0], [-8.351, 5.905, 0.0], [-2.803, -0.9, 39.965]], "species": ["Si", "Si", "Si", "Si", "Si", "Si", "Si", "Si", "Si", "Si", "Si", "Si", "Si", "Si", "Si", "Si", "Si", "Si", "W", "W", "W", "W", "W", "W", "W", "W", "W", "Si", "Ga", "Ga", "Ga", "Ga", "Sb", "Sb", "Sb", "Sb", "As", "Ga", "As", "As", "As", "Ga", "Ga", "Ga", "Ga", "Ga", "Ga", "Ga", "Sb", "Sb", "Sb", "Sb", "As", "Ga", "As", "Ga", "As", "Ga", "As", "Ga", "Ga", "Sb", "Ga", "Sb", "Ga", "Sb", "Ga", "Sb", "As", "Ga", "As", "Ga", "As", "Ga", "As", "Ga", "Ga", "Sb", "Ga", "Sb", "Ga", "Sb", "Ga", "Sb", "As", "Ga", "As", "Ga", "As", "Ga", "As", "Ga", "Ga", "Sb", "Ga", "Sb", "Ga", "Sb", "Ga", "Sb", "As", "As", "As", "As", "Ga", "Ga", "Ga", "Ga", "Ga", "Ga", "Sb", "Ga", "Sb", "Sb", "Ga", "Sb", "As", "As", "As", "As", "Ga", "Ga", "Ga", "Ga", "Sb", "Si", "Si", "Si", "Si", "Si", "Si", "Si", "Si", "W", "W", "W", "W", "W", "W", "W", "W", "W", "Si", "Si", "Si", "Si", "Si", "Si", "Si", "Si", "Si", "Si", "Si", "Si", "Si", "Si", "Si", "Si", "Si", "Si", "W", "W", "W", "W", "W", "W", "W", "W", "W", "Si", "Si", "Si", "Si", "Si", "Si", "Si", "Si", "Si", "Si", "Si", "Si", "Si", "Si", "Si", "Si", "Si", "Si", "W", "W", "W", "W", "W", "W", "W", "W", "W"], "cartesian_positions_angstrom": [[1.076, 9.521, -15.921], [-2.627, 4.286, -15.914], [6.629, 5.578, -15.918], [-3.563, 8.873, -15.914], [3.862, 7.56, -15.914], [-0.78, 6.899, -15.907], [0.148, 2.316, -15.918], [2.003, 4.94, -15.909], [-5.416, 6.245, -15.912], [-7.762, 5.926, -14.65], [2.463, 2.644, -14.619], [-2.165, 1.972, -14.607], [-4.942, 3.945, -14.592], [1.553, 7.233, -14.587], [-3.11, 6.587, -14.573], [-0.301, 4.601, -14.576], [-1.241, 9.185, -14.572], [4.306, 5.279, -14.57], [-2.602, 4.276, -13.416], [-3.612, 8.859, -13.419], [1.078, 9.537, -13.417], [6.645, 5.609, -13.403], [-0.745, 6.904, -13.396], [2.0, 4.952, -13.394], [3.873, 7.569, -13.386], [-5.471, 6.269, -13.384], [0.153, 2.245, -13.388], [0.554, 11.688, -12.143], [-4.894, 4.039, -11.965], [-1.297, 9.199, -11.947], [-0.28, 4.623, -11.932], [4.321, 5.248, -11.905], [2.419, 2.632, -11.77], [-2.183, 1.968, -11.712], [-3.028, 6.551, -11.66], [1.582, 7.305, -11.636], [0.167, 10.588, -9.478], [-1.963, 9.201, -9.494], [-4.272, 4.259, -9.392], [4.253, 4.597, -9.358], [-0.07, 4.414, -9.35], [1.958, 8.895, -9.285], [-2.126, 3.022, -9.246], [2.14, 3.264, -9.224], [-4.168, 5.785, -7.365], [-0.09, 5.81, -7.297], [0.071, 11.703, -7.291], [4.19, 5.843, -7.256], [-2.105, 7.464, -7.447], [-6.221, 7.404, -7.316], [2.032, 7.311, -7.253], [6.306, 7.329, -7.235], [-4.176, 4.429, -5.22], [2.088, 8.96, -5.22], [0.0, 10.334, -5.22], [-2.088, 8.96, -5.22], [0.0, 4.429, -5.22], [-2.088, 3.055, -5.22], [4.176, 4.429, -5.22], [2.088, 3.055, -5.22], [-4.176, 5.803, -3.132], [2.088, 7.381, -3.132], [0.0, 11.708, -3.132], [-2.088, 7.381, -3.132], [0.0, 5.803, -3.132], [6.264, 7.381, -3.132], [4.176, 5.803, -3.132], [-6.264, 7.381, -3.132], [-4.176, 4.429, -1.044], [2.088, 8.96, -1.044], [0.0, 10.334, -1.044], [-2.088, 8.96, -1.044], [0.0, 4.429, -1.044], [-2.088, 3.055, -1.044], [4.176, 4.429, -1.044], [2.088, 3.055, -1.044], [-4.176, 5.803, 1.044], [2.088, 7.381, 1.044], [0.0, 11.708, 1.044], [-2.088, 7.381, 1.044], [0.0, 5.803, 1.044], [6.264, 7.381, 1.044], [4.176, 5.803, 1.044], [-6.264, 7.381, 1.044], [-4.176, 4.429, 3.132], [2.088, 8.96, 3.132], [0.0, 10.334, 3.132], [-2.088, 8.96, 3.132], [0.0, 4.429, 3.132], [-2.088, 3.055, 3.132], [4.176, 4.429, 3.132], [2.088, 3.055, 3.132], [-4.176, 5.803, 5.22], [2.088, 7.381, 5.22], [0.0, 11.708, 5.22], [-2.088, 7.381, 5.22], [0.0, 5.803, 5.22], [6.264, 7.381, 5.22], [4.176, 5.803, 5.22], [-6.264, 7.381, 5.22], [-4.172, 4.404, 7.274], [0.013, 10.321, 7.275], [4.153, 4.419, 7.288], [-0.001, 4.454, 7.336], [2.072, 3.074, 7.288], [-2.072, 8.98, 7.3], [-2.085, 3.059, 7.313], [2.082, 8.903, 7.376], [-4.085, 5.871, 9.264], [-0.009, 11.77, 9.291], [-6.236, 7.341, 9.304], [4.088, 5.767, 9.385], [6.173, 7.309, 9.343], [-2.027, 7.454, 9.418], [-0.038, 5.761, 9.51], [2.068, 7.43, 9.592], [4.079, 4.281, 11.39], [0.078, 10.511, 11.402], [-0.167, 4.035, 11.394], [-3.915, 4.714, 11.408], [-2.007, 9.067, 11.486], [2.28, 9.341, 11.497], [2.027, 2.808, 11.496], [-2.333, 2.749, 11.57], [1.056, 6.653, 13.379], [-3.668, 5.862, 13.737], [0.115, 11.248, 13.757], [5.735, 7.379, 13.737], [3.905, 4.718, 13.775], [-0.669, 4.136, 13.787], [1.988, 2.04, 13.789], [-1.768, 8.602, 13.824], [2.848, 9.204, 13.852], [-0.314, 1.743, 15.048], [-1.324, 6.337, 15.051], [-4.057, 8.279, 15.06], [6.168, 5.035, 15.06], [-5.932, 5.669, 15.062], [3.431, 6.974, 15.064], [-3.114, 3.694, 15.078], [1.59, 4.337, 15.096], [0.534, 8.98, 15.104], [1.052, 6.655, 16.265], [-3.6, 5.995, 16.304], [-0.788, 4.034, 16.303], [5.716, 7.314, 16.3], [3.87, 4.675, 16.313], [0.122, 11.264, 16.315], [1.99, 2.052, 16.318], [-1.747, 8.633, 16.323], [2.917, 9.275, 16.323], [-4.05, 8.29, 17.604], [6.164, 5.025, 17.602], [-0.329, 1.742, 17.6], [-1.264, 6.328, 17.596], [0.584, 8.948, 17.61], [-5.909, 5.668, 17.606], [1.531, 4.369, 17.604], [3.378, 6.977, 17.6], [-3.115, 3.706, 17.6], [-3.588, 5.999, 18.89], [-1.736, 8.626, 18.896], [0.125, 11.254, 18.894], [-0.796, 4.037, 18.886], [1.055, 6.658, 18.885], [2.908, 9.281, 18.893], [1.985, 2.064, 18.897], [3.846, 4.688, 18.894], [5.7, 7.317, 18.89], [-4.048, 8.296, 20.17], [6.16, 5.018, 20.161], [-0.335, 1.738, 20.162], [-1.263, 6.33, 20.163], [0.592, 8.954, 20.167], [-5.902, 5.673, 20.169], [1.522, 4.362, 20.166], [3.377, 6.986, 20.162], [-3.118, 3.706, 20.164], [-3.582, 6.001, 21.496], [-1.728, 8.624, 21.493], [0.129, 11.252, 21.493], [-0.799, 4.035, 21.492], [1.056, 6.658, 21.488], [2.913, 9.283, 21.495], [1.983, 2.064, 21.495], [3.839, 4.69, 21.493], [5.695, 7.315, 21.488], [-3.116, 3.705, 22.756], [-1.262, 6.332, 22.749], [0.593, 8.958, 22.756], [-0.342, 1.738, 22.744], [1.515, 4.364, 22.756], [3.376, 6.986, 22.746], [-5.906, 5.675, 22.754], [-4.052, 8.297, 22.754], [6.156, 5.018, 22.746]]}, "structure_relaxed_in_r2scan": {"lattice_angstrom": [[8.351, 5.905, 0.0], [-8.351, 5.905, 0.0], [-2.796, -0.859, 39.924]], "species": ["Si", "Si", "Si", "Si", "Si", "Si", "Si", "Si", "Si", "Si", "Si", "Si", "Si", "Si", "Si", "Si", "Si", "Si", "W", "W", "W", "W", "W", "W", "W", "W", "W", "Si", "Ga", "Ga", "Ga", "Ga", "Sb", "Sb", "Sb", "Sb", "As", "Ga", "As", "As", "As", "Ga", "Ga", "Ga", "Ga", "Ga", "Ga", "Ga", "Sb", "Sb", "Sb", "Sb", "As", "Ga", "As", "Ga", "As", "Ga", "As", "Ga", "Ga", "Sb", "Ga", "Sb", "Ga", "Sb", "Ga", "Sb", "As", "Ga", "As", "Ga", "As", "Ga", "As", "Ga", "Ga", "Sb", "Ga", "Sb", "Ga", "Sb", "Ga", "Sb", "As", "Ga", "As", "Ga", "As", "Ga", "As", "Ga", "Ga", "Sb", "Ga", "Sb", "Ga", "Sb", "Ga", "Sb", "As", "As", "As", "As", "Ga", "Ga", "Ga", "Ga", "Ga", "Ga", "Sb", "Ga", "Sb", "Sb", "Ga", "Sb", "As", "As", "As", "As", "Ga", "Ga", "Ga", "Ga", "Sb", "Si", "Si", "Si", "Si", "Si", "Si", "Si", "Si", "W", "W", "W", "W", "W", "W", "W", "W", "W", "Si", "Si", "Si", "Si", "Si", "Si", "Si", "Si", "Si", "Si", "Si", "Si", "Si", "Si", "Si", "Si", "Si", "Si", "W", "W", "W", "W", "W", "W", "W", "W", "W", "Si", "Si", "Si", "Si", "Si", "Si", "Si", "Si", "Si", "Si", "Si", "Si", "Si", "Si", "Si", "Si", "Si", "Si", "W", "W", "W", "W", "W", "W", "W", "W", "W"], "cartesian_positions_angstrom": [[1.063, 9.475, -15.887], [-2.638, 4.244, -15.884], [6.626, 5.526, -15.883], [-3.583, 8.81, -15.884], [3.855, 7.51, -15.887], [-0.796, 6.854, -15.887], [0.131, 2.252, -15.883], [1.997, 4.886, -15.883], [-5.428, 6.195, -15.879], [-7.765, 5.857, -14.584], [2.414, 2.609, -14.58], [-2.187, 1.93, -14.566], [-4.953, 3.89, -14.55], [1.57, 7.181, -14.552], [-3.093, 6.516, -14.528], [-0.299, 4.557, -14.554], [-1.276, 9.156, -14.544], [4.304, 5.221, -14.544], [-2.593, 4.212, -13.383], [-3.648, 8.783, -13.392], [1.073, 9.461, -13.366], [6.645, 5.579, -13.35], [-0.727, 6.88, -13.376], [2.003, 4.919, -13.358], [3.865, 7.52, -13.341], [-5.504, 6.224, -13.338], [0.117, 2.163, -13.329], [0.531, 11.57, -12.015], [-4.859, 4.04, -11.909], [-1.377, 9.097, -11.914], [-0.292, 4.61, -11.906], [4.35, 5.212, -11.853], [2.356, 2.581, -11.723], [-2.211, 1.906, -11.639], [-2.953, 6.524, -11.591], [1.645, 7.296, -11.551], [0.191, 10.657, -9.474], [-1.936, 9.202, -9.537], [-4.293, 4.241, -9.379], [4.265, 4.614, -9.373], [-0.084, 4.395, -9.385], [1.932, 8.916, -9.244], [-2.145, 3.018, -9.225], [2.158, 3.282, -9.214], [-4.158, 5.803, -7.367], [-0.101, 5.805, -7.3], [0.082, 11.752, -7.268], [4.183, 5.846, -7.253], [-2.085, 7.489, -7.459], [-6.207, 7.42, -7.31], [2.021, 7.299, -7.239], [6.295, 7.324, -7.225], [-4.176, 4.429, -5.22], [2.088, 8.96, -5.22], [0.0, 10.334, -5.22], [-2.088, 8.96, -5.22], [0.0, 4.429, -5.22], [-2.088, 3.055, -5.22], [4.176, 4.429, -5.22], [2.088, 3.055, -5.22], [-4.176, 5.803, -3.132], [2.088, 7.381, -3.132], [0.0, 11.708, -3.132], [-2.088, 7.381, -3.132], [0.0, 5.803, -3.132], [6.264, 7.381, -3.132], [4.176, 5.803, -3.132], [-6.264, 7.381, -3.132], [-4.176, 4.429, -1.044], [2.088, 8.96, -1.044], [0.0, 10.334, -1.044], [-2.088, 8.96, -1.044], [0.0, 4.429, -1.044], [-2.088, 3.055, -1.044], [4.176, 4.429, -1.044], [2.088, 3.055, -1.044], [-4.176, 5.803, 1.044], [2.088, 7.381, 1.044], [0.0, 11.708, 1.044], [-2.088, 7.381, 1.044], [0.0, 5.803, 1.044], [6.264, 7.381, 1.044], [4.176, 5.803, 1.044], [-6.264, 7.381, 1.044], [-4.176, 4.429, 3.132], [2.088, 8.96, 3.132], [0.0, 10.334, 3.132], [-2.088, 8.96, 3.132], [0.0, 4.429, 3.132], [-2.088, 3.055, 3.132], [4.176, 4.429, 3.132], [2.088, 3.055, 3.132], [-4.176, 5.803, 5.22], [2.088, 7.381, 5.22], [0.0, 11.708, 5.22], [-2.088, 7.381, 5.22], [0.0, 5.803, 5.22], [6.264, 7.381, 5.22], [4.176, 5.803, 5.22], [-6.264, 7.381, 5.22], [-4.166, 4.411, 7.279], [0.024, 10.329, 7.274], [4.158, 4.416, 7.287], [0.01, 4.469, 7.349], [2.075, 3.078, 7.286], [-2.06, 8.989, 7.298], [-2.071, 3.076, 7.302], [2.086, 8.906, 7.374], [-4.061, 5.901, 9.25], [0.011, 11.778, 9.282], [-6.224, 7.351, 9.311], [4.095, 5.766, 9.376], [6.185, 7.299, 9.308], [-2.004, 7.474, 9.418], [-0.018, 5.775, 9.535], [2.098, 7.447, 9.601], [4.081, 4.28, 11.403], [0.088, 10.528, 11.402], [-0.184, 4.015, 11.4], [-3.892, 4.731, 11.398], [-1.996, 9.068, 11.502], [2.302, 9.346, 11.506], [2.024, 2.807, 11.506], [-2.357, 2.688, 11.548], [1.054, 6.676, 13.323], [-3.703, 5.856, 13.686], [0.137, 11.279, 13.726], [5.73, 7.396, 13.696], [3.924, 4.689, 13.78], [-0.663, 4.098, 13.796], [1.957, 1.97, 13.748], [-1.779, 8.585, 13.812], [2.83, 9.162, 13.839], [-0.336, 1.745, 15.026], [-1.329, 6.307, 15.032], [-4.069, 8.248, 15.038], [6.176, 5.046, 15.044], [-5.932, 5.647, 15.043], [3.425, 6.952, 15.054], [-3.118, 3.698, 15.064], [1.584, 4.343, 15.077], [0.536, 8.953, 15.089], [1.046, 6.64, 16.251], [-3.608, 5.988, 16.283], [-0.795, 4.027, 16.304], [5.703, 7.304, 16.277], [3.88, 4.656, 16.308], [0.118, 11.243, 16.296], [1.982, 2.051, 16.284], [-1.766, 8.628, 16.301], [2.912, 9.261, 16.311], [-4.058, 8.276, 17.59], [6.16, 5.016, 17.593], [-0.335, 1.73, 17.592], [-1.266, 6.317, 17.593], [0.582, 8.932, 17.602], [-5.915, 5.658, 17.599], [1.523, 4.36, 17.597], [3.37, 6.967, 17.6], [-3.122, 3.694, 17.596], [-3.594, 5.985, 18.879], [-1.742, 8.614, 18.881], [0.12, 11.242, 18.881], [-0.799, 4.022, 18.876], [1.05, 6.646, 18.876], [2.906, 9.269, 18.882], [1.981, 2.05, 18.881], [3.844, 4.671, 18.883], [5.699, 7.307, 18.879], [-4.053, 8.284, 20.153], [6.156, 5.004, 20.15], [-0.342, 1.721, 20.15], [-1.272, 6.32, 20.15], [0.585, 8.946, 20.15], [-5.907, 5.666, 20.155], [1.52, 4.347, 20.15], [3.376, 6.972, 20.15], [-3.123, 3.695, 20.15], [-3.584, 5.988, 21.49], [-1.732, 8.613, 21.489], [0.121, 11.241, 21.49], [-0.8, 4.024, 21.488], [1.055, 6.645, 21.484], [2.911, 9.268, 21.491], [1.974, 2.054, 21.49], [3.834, 4.682, 21.49], [5.691, 7.304, 21.485], [-3.114, 3.69, 22.754], [-1.259, 6.321, 22.744], [0.59, 8.944, 22.758], [-0.347, 1.724, 22.741], [1.515, 4.354, 22.752], [3.375, 6.973, 22.742], [-5.913, 5.66, 22.745], [-4.052, 8.286, 22.753], [6.149, 5.004, 22.745]]}}], "notes_on_the_results": {"notes": ["at electron barriers under 0.19 eV the Fermi level is inside r²SCAN's own conduction band, whose electrons may hold the barrier up", "the search could add or remove atoms at the chemical potentials given, as if from a reservoir, and the interface energy includes what that gained; had the two crystals been their only source, with pure elements left over or the alloy's proportions shifted, the same cells would give 1.90 J/m², or less if those elements reacted in turn"]}, "run_times": ["structure search with the learned potential PET-MAD, 5 runs (182 to 215 atoms): 595 to 825 s each on 16 vCPUs (AMD EPYC, Intel Xeon).", "r²SCAN relaxation in our DFT code, 2 runs (196 to 198 atoms): 420 to 1,077 s each on 16 vCPUs (AMD EPYC, Intel Xeon).", "r²SCAN single point in our DFT code (198 atoms): 359 s on 60 vCPUs (AMD EPYC).", "r²SCAN single point in our DFT code (196 atoms): 234 s on 60 vCPUs (Intel Xeon)."]}